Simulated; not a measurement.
{"formula": "Li2IrO3", "space_group": "C2/m", "property": "the electronic and static permittivities, Born charges and optical vibrations at Γ", "method": {"name": "the dielectric response, starting from the crystal as relaxed in PBE", "program": "our DFT code", "as_run": ["Our DFT code calculated the response to a field and the vibrations at Γ by perturbation theory in PBE, for the relaxed crystal."], "in_general": "Perturbation theory gives the electronic permittivity and, except in most magnets, the Born charges. Where it can't take the ground state's functional, another stands in. Harmonic vibrations give the ions' part. Against measurements, r²SCAN's electronic permittivity was typically 5% off (HSE06's 2%), at worst 31% high or 66% low, and the top frequency 3%. Across 120 crystals, r²SCAN's static permittivity was typically 4% off below 20, and 21% above. Our DFT code gives the electrons' response and force constants. A repeat uses VASP. Our own scripts take slopes where runs give only forces or Berry phases, impose symmetry and sum rules, find the modes, and apply Gonze and Lee's formulas.", "caveats": ["In our tests r²SCAN's ε∞ was 7% above measurement in GaAs, but 29% in Cu₂O, whose band edge has d states."]}, "notes": ["Our DFT code calculated the response to a field and the vibrations at Γ by perturbation theory in PBE, for the relaxed crystal."], "caution": "Some of these results are doubtful; see the notes after them.", "structure": {"cell": {"a": 5.347, "b": 8.495, "c": 5.225, "beta": 110.71}, "sites": [["Li", "2a", 0, 0, 0], ["Li", "2d", 0, 0.5, 0.5], ["Li", "4g", 0, 0.3376, 0], ["Ir", "4h", 0, 0.1553, 0.5], ["O", "4i", 0.2575, 0, 0.7617], ["O", "8j", 0.2562, 0.1747, 0.2811]], "relaxed_in": "PBE", "starting_structure": "a calculated one from the Open Quantum Materials Database"}, "values": {"electronic_permittivity": null, "static_permittivity": null, "refractive_index": null, "birefringence": null, "lowest_optical_vibration_at_Γ_in_cm⁻¹": null, "highest_vibration_at_Γ_without_the_longitudinal_shift_in_cm⁻¹": null, "highest_vibration_at_Γ_with_the_longitudinal_shift_in_cm⁻¹": null}, "notes_on_the_results": {"notes": ["This tool's values are printed only as calculated, and are too unsure to count as results. In PBE the least direct gap is only 0.27 eV, under our limit of 0.3 eV, below which the response to a field may not be converged.", "Electronic permittivity ε∞, with the ions held: 16.86 along b, and from 4.63 to 11.55 in the plane of a and c, with a mean of 11.01. Well below the gap and above the vibrations, the mean gives a refractive index of 3.318, and the birefringence is 1.955. In PBE, whose gaps are usually too narrow, the least direct gap is only 0.27 eV, so the index and the figures that follow from it may be too large. In our tests r²SCAN's ε∞ was 7% above measurement in GaAs, but 29% in Cu₂O, whose band edge has d states.", "Born charges in e, as means over directions: Li1 +1.60 (principal values +1.15, +1.77 and +1.90), Li2 +1.11 (principal values +0.39, +1.24 and +1.70), Li3 +1.21 (principal values +0.67, +1.23 and +1.73), Ir +2.68 (principal values +0.87, +3.57 and +3.59), O1 −1.23 (principal values −1.72, −1.50 and −0.48), O2 −2.01 (principal values −3.44, −1.89 and −0.69).", "The static permittivity is too unsure to count as a result. A polar vibration, at 24i cm⁻¹, is too near zero to tell whether the crystal would distort, since for such a vibration a real frequency under 49 cm⁻¹ can't be told from an imaginary one. From the electrons and the real vibrations alone, the static permittivity would be 29.7 along b, and from 13.5 to 19.1 in the plane of a and c, with a mean of 20.8.", "Optical vibrations at Γ, without the longitudinal shift, run from 24i to 651 cm⁻¹, and number 33. The lowest one's kinetic energy is 95% Li, and the highest one's 99% O. With the field that a long polar wave brings, the highest frequency in any direction is 662 cm⁻¹, and that vibration's kinetic energy is 81% O and 10% Li.", "By site, the lowest vibration's kinetic energy is 67% Li3 and 25% Li1."], "on_the_method": {"caveats": ["This tool's values are printed only as calculated, and are too unsure to count as results.", "In PBE, whose gaps are usually too narrow, the least direct gap is only 0.27 eV, so the index and the figures that follow from it may be too large.", "The static permittivity is too unsure to count as a result. A polar vibration, at 24i cm⁻¹, is too near zero to tell whether the crystal would distort, since for such a vibration a real frequency under 49 cm⁻¹ can't be told from an imaginary one."]}}, "run_times": {"this_calculation": ["Our DFT code, PBE DFPT Γ-point phonons, permittivity and Born charges with their ground state (12 atoms, 384 k-points, 384-point k-mesh for the field's response in a reduced basis, 1,440-point k-mesh for the sum of the electric susceptibility): 6.0 min on 16 vCPUs (Intel Xeon)."]}}